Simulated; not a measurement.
{"formula": "In2GaAs3", "space_group": "I-4m2", "property": "Seebeck coefficient against doping and temperature", "of": {"carriers": "electrons"}, "method": {"name": "Boltzmann equation at a constant relaxation time, on r²SCAN's bands with spin–orbit coupling and without rVV10", "program": "The DFT code and BoltzTraP2 26.3.1", "known_error": "In our tests on 18 doped crystals with gaps under 1 eV in r²SCAN, it missed 76 measured coefficients by 24 μV/K in the median, and nine in ten by under 100. Our checks add no k-points between the lines that a note describes, so a value can occasionally be off by several times what they show, above all where many bands cross near an edge, as in a supercell."}, "notes": ["The undoped values hang on the gap, and the coefficient above all on the assumption that electrons and holes have the same relaxation time. At 300 K they hold only for a perfect crystal, since a real one's defects can outnumber so few carriers.", "Each mass is that of one parabolic band with as many electrons and the same conductivity or Seebeck coefficient. Those are of the electrons alone, and count the undoped crystal's own among them.", "The values without an axis are for grains of all orientations side by side.", "While one sign of carrier conducts, the coefficient depends on how the relaxation time changes with energy, and not on its length. The second set of values has scattering in proportion to the density of states, which in doped crystals missed measurements by more, nearly always falling short, and sometimes had the wrong sign.", "Doping only moves the Fermi level in the static crystal's bands, which is crude at 10²¹ per cm³. Phonon drag and polarons are left out, and whether the crystal can be so doped or so heated isn't calculated."], "caution": "Some of these results are doubtful; see the notes after them.", "structure": {"cell": {"a": 4.19, "c": 17.892}, "sites": [["In", "4e", 0, 0, 0.3373], ["Ga", "2a", 0, 0, 0], ["As", "2c", 0, 0.5, 0.25], ["As", "4f", 0, 0.5, 0.5748]], "relaxed_in": "r²SCAN+rVV10", "starting_structure": "a calculated one from the Materials Project"}, "values": {"net_doping_per_cm3": [1e+18, 1e+19, 1e+20, 1e+21], "seebeck_coefficient_microvolt_per_K": {"300 K": [-82, -33, null, null], "600 K": [-140, -66, null, null], "900 K": [-118, -100, null, null]}, "seebeck_coefficient_with_scattering_by_density_of_states_microvolt_per_K": {"300 K": [null, 0, null, null], "600 K": [null, -2, null, null], "900 K": [null, -12, null, null]}, "seebeck_coefficient_by_axis_microvolt_per_K": {"a": {"300 K": [-81, -33, null, null], "600 K": [-138, -66, null, null], "900 K": [-117, -99, null, null]}, "c": {"300 K": [null, -34, null, null], "600 K": [null, -68, null, null], "900 K": [-119, -101, null, null]}}, "conductivity_over_relaxation_time_1e18_per_ohm_m_s": {"300 K": [0.71, 3.7, null, null], "600 K": [0.69, 3.5, null, null], "900 K": [1.2, 3.3, null, null]}, "conductivity_over_relaxation_time_by_axis_1e18_per_ohm_m_s": {"a": {"300 K": [0.76, 3.8, null, null], "600 K": [0.74, 3.7, null, null], "900 K": [1.2, 3.5, null, null]}, "c": {"300 K": [null, 3.3, null, null], "600 K": [0.59, 3.2, null, null], "900 K": [1.0, 3.0, null, null]}}, "undoped_seebeck_coefficient_microvolt_per_K": {"300 K": null, "600 K": -141, "900 K": -104}, "undoped_seebeck_coefficient_with_scattering_by_density_of_states_microvolt_per_K": {"300 K": null, "600 K": null, "900 K": null}, "undoped_seebeck_coefficient_by_axis_microvolt_per_K": {"a": {"300 K": null, "600 K": -141, "900 K": -104}, "c": {"300 K": null, "600 K": null, "900 K": -104}}, "undoped_conductivity_over_relaxation_time_1e18_per_ohm_m_s": {"300 K": null, "600 K": 0.34, "900 K": 1.0}, "undoped_conductivity_over_relaxation_time_by_axis_1e18_per_ohm_m_s": {"a": {"300 K": null, "600 K": 0.37, "900 K": 1.1}, "c": {"300 K": null, "600 K": null, "900 K": 0.87}}, "undoped_carriers_of_each_sign_per_cm3": {"300 K": 2.3e+16, "600 K": 4.7e+17, "900 K": 1.9e+18}, "fermi_level_above_the_conduction_band_bottom_eV": {"300 K": [0.12, 0.36, null, null], "600 K": [0.1, 0.35, null, null], "900 K": [0.13, 0.32, null, null]}, "conductivity_mass_in_electron_masses": {"300 K": [0.04, 0.077, null, null], "600 K": [0.047, 0.08, null, null], "900 K": [0.062, 0.086, null, null]}, "seebeck_mass_in_electron_masses": {"300 K": [0.029, 0.051, null, null], "600 K": [0.033, 0.053, null, null], "900 K": [0.042, 0.057, null, null]}, "highest_power_factor_over_relaxation_time_1e10_W_per_m_K2_s": {"300 K": null, "600 K": null, "900 K": 4.2}, "doping_at_that_power_factor_per_cm3": {"300 K": null, "600 K": null, "900 K": 3e+19}, "seebeck_coefficient_at_that_power_factor_microvolt_per_K": {"300 K": null, "600 K": null, "900 K": -80}, "with_a_coefficient_of_at_least_100_microvolt_per_K": {"highest_power_factor_over_relaxation_time_1e10_W_per_m_K2_s": {"600 K": 1.6, "900 K": 3.3}, "doping_at_that_power_factor_per_cm3": {"600 K": 3e+18, "900 K": 1e+19}, "seebeck_coefficient_at_that_power_factor_microvolt_per_K": {"600 K": -101, "900 K": -101}}, "gap_of_these_bands_eV": 0.17}, "ground_state": {"method": "r²SCAN+rVV10", "program": "dft", "energy_above_hull_meV_per_atom": 21, "magnetic_order": "none"}, "notes_on_the_results": {"notes": ["The undoped crystal's own electrons and holes change the coefficient by 10 μV/K or more up to 10¹⁸ per cm³ at 600 K and up to 10¹⁸ at 900 K, and the second set's often at heavier doping and lower temperature too. Those values hang on the gap, and on giving electrons and holes the same relaxation time. r²SCAN usually makes a gap too narrow. HSE06 gives these bands a gap of 0.49 eV.", "The bands have a gap of 0.17 eV, against a gap of 0.27 eV without spin–orbit coupling.", "Within 0.3 eV of their bottom, the conduction bands have minima at Γ (one valley).", "The sums count the calculated bands' states within 1.2 eV of the band edges, with BoltzTraP2's limit on the Fermi function's argument (fd._FD_XMAX) set to 60. For the second set, our script finds the mean squared velocity at each energy in bins of 0.005 meV, on up to eight randomly shifted k-meshes.", "BoltzTraP2 interpolated the bands from 371 k-points that symmetry leaves distinct, and misses further points near the edges by about 2 meV. The crystal's lattice planes lie up to 8.9 Å apart, so each k-point near a band edge was put on a line of 12 across the zone, at right angles to those planes. As a check, the sums were repeated with lines of half as many, and with a Fourier series that is smoother from one line to the next, and on a coarser mesh of the interpolated bands, each time with other random shifts. That changes the given tables of Seebeck coefficients and conductivities by 5% or less, with a coefficient's size taken as at least 86 μV/K and at most 500. Any that it changes by over 5%, or doesn't give, is null, as is an axis's coefficient wherever its conductivity is. So is any mass or power factor that rests on one, or itself changes by over 10%, or whose best doping isn't settled.", "A Seebeck coefficient is also null where the Fermi level would lie over 0.5 eV beyond the gap, which wasn't calculated.", "The highest power factor is sought among the dopings of 10¹⁷ to 10²¹ per cm³ that give the coefficient the carriers' own sign, and leave the Fermi level within 0.5 eV of the gap. At 900 K it is still rising at one of those limits. At 900 K its coefficient is under 100 μV/K in size, so the carriers' own conduction of heat would leave a poor thermoelectric.", "The remaining notes are on the crystal's structure and ground state.", "In r²SCAN+rVV10, a gap as narrow as this crystal's is often half the real one, or less."]}, "run_times": {"this_property": ["r²SCAN single point, 2 runs (6 atoms): 3 s (64 k-points) and 5 s (243 k-points) on 4 vCPUs (AMD EPYC).", "r²SCAN single point with band energies, 3 runs (6 atoms, 144 k-points): from 7 s (bands at 3 k-points) to 18 s (bands at 87 k-points) on 4 vCPUs (AMD EPYC), summing to 34 s.", "r²SCAN+SOC single point with band energies, 3 runs (6 atoms, 147 k-points): from 15 s (bands at 30 k-points) to 25 s (bands at 86 k-points) on 16 vCPUs (AMD EPYC), summing to 61 s.", "r²SCAN+SOC single point with band energies, 2 runs (6 atoms, 147 k-points): 27 s (bands at 12 k-points) and 2.3 min (bands at 221 k-points) on 4 vCPUs.", "BoltzTraP2, band interpolation and Boltzmann transport, 4 runs (6 atoms, 10 bands): from 24 s to 57 s (both of those: 371 irreducible k-points) on 4 vCPUs (AMD EPYC), summing to 2.7 min.", "BoltzTraP2, band interpolation and search for valleys (6 atoms, 10 bands, 156 irreducible k-points): 12 s on 4 vCPUs (AMD EPYC).", "Together these used 42 vCPU-minutes."]}}